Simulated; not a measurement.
{"formula": "Ba2La3Si3O12F", "space_group": "P6_3/m", "property": "phonon spectrum", "method": {"name": "harmonic phonons by finite displacements in r²SCAN", "program": "The DFT code for the forces and phonopy 4.13 for the interpolation, with our own scripts for the force constants and sums", "known_error": "In our tests of r²SCAN on insulators without moments, the highest optical frequency at Γ, without any longitudinal shift, was typically 1.3% from the measured one (91 crystals) and the entropy at 298 K 1.2% (62), with nine in ten within about 6 and 4%, but one soft polar mode was 30% too low."}, "notes": ["The force constants are from frozen waves at 4 distinct wavevectors, on a superlattice that is at least 14 Å across.", "The LO–TO splitting is from Born charges and ε∞ found by perturbation theory with r²SCAN.", "The optical frequencies at Γ are without the shift of the longitudinal modes.", "The sums over the modes are given whether or not the crystal survives to each temperature, and leave out anharmonicity and thermal expansion.", "An instability between the calculated wavevectors could be missed, as could a weak one to a uniform strain.", "The Debye temperature is that of a Debye spectrum with the same mean frequency, and can lie far from the usual one, which rests on the sound waves.", "The dispersion's lines are in the reciprocal axes of the conventional cell, and run from Γ up to the wave that doubles the primitive cell. A point with * is interpolated, which is least sure for the lowest branches, and can make a real mode imaginary. At ζ = 0 the longitudinal modes have their shift for that direction. Only the lowest and the highest modes are listed, and … stands for the rest.", "The remaining notes are on the crystal's structure and ground state.", "The gap in r²SCAN is typically 20 to 30% too narrow, by our tests."], "values": {"has_imaginary_modes": false, "highest_frequency_cm-1": 984, "optical_frequencies_at_gamma_cm-1": [64, 64, 66, 66, 81, 81, 83, 86, 86, 86, 86, 93, 96, 96, 99, 109, 110, 112, 112, 124, 130, 130, 134, 139, 139, 147, 147, 151, 151, 152, 157, 162, 174, 174, 181, 185, 185, 185, 185, 186, 192, 192, 194, 194, 202, 212, 216, 217, 222, 222, 225, 225, 229, 234, 234, 237, 237, 241, 241, 244, 244, 254, 254, 260, 261, 284, 284, 294, 294, 345, 346, 346, 358, 358, 387, 393, 410, 410, 434, 434, 434, 471, 471, 477, 497, 497, 500, 500, 504, 504, 514, 516, 516, 516, 518, 539, 548, 548, 548, 833, 835, 835, 836, 842, 842, 842, 849, 849, 856, 856, 868, 889, 889, 892, 894, 905, 905, 933, 936, 936, 953, 953, 972], "highest_longitudinal_frequency_at_gamma_cm-1": 984, "frequencies_at_zone_boundary_cm-1": {"M": [51, 51, 52, 55, 69, 72, 75, 78, 80, 82, 86, 89, 93, 98, 98, 98, 98, 99, 106, 107, 112, 112, 115, 118, 118, 125, 135, 136, 139, 150, 152, 155, 156, 156, 160, 167, 174, 178, 181, 184, 187, 187, 188, 193, 195, 198, 204, 204, 210, 216, 216, 218, 224, 226, 230, 231, 236, 237, 241, 242, 246, 246, 253, 254, 254, 262, 267, 270, 278, 289, 299, 316, 346, 349, 354, 358, 366, 382, 396, 401, 412, 425, 443, 443, 472, 472, 474, 498, 502, 503, 504, 506, 507, 508, 513, 520, 523, 527, 533, 540, 550, 559, 834, 834, 834, 838, 841, 842, 843, 846, 848, 857, 860, 864, 886, 888, 890, 898, 914, 921, 934, 939, 948, 968, 969, 981], "A": [60, 60, 60, 60, 72, 72, 72, 72, 93, 93, 94, 94, 94, 94, 102, 102, 102, 102, 108, 108, 114, 114, 125, 125, 133, 133, 140, 140, 140, 140, 144, 144, 161, 161, 161, 161, 180, 180, 184, 184, 184, 184, 198, 198, 199, 199, 199, 199, 222, 222, 222, 222, 224, 224, 227, 227, 231, 231, 231, 231, 252, 252, 254, 254, 254, 254, 280, 280, 296, 296, 296, 296, 357, 357, 357, 357, 380, 380, 412, 412, 420, 420, 420, 420, 482, 482, 482, 482, 502, 502, 502, 502, 503, 503, 528, 528, 528, 528, 528, 528, 541, 541, 833, 833, 835, 835, 835, 835, 859, 859, 859, 859, 882, 882, 901, 901, 901, 901, 909, 909, 942, 942, 942, 942, 950, 950], "L": [64, 64, 74, 74, 75, 75, 78, 78, 82, 82, 89, 89, 94, 94, 102, 102, 104, 104, 106, 106, 111, 111, 123, 123, 127, 127, 139, 139, 144, 144, 154, 154, 162, 162, 169, 169, 173, 173, 176, 176, 184, 184, 189, 189, 198, 198, 202, 202, 213, 213, 221, 221, 227, 227, 229, 229, 239, 239, 243, 243, 244, 244, 256, 256, 266, 266, 275, 275, 289, 289, 304, 304, 359, 359, 364, 364, 376, 376, 398, 398, 416, 416, 436, 436, 482, 482, 486, 486, 490, 490, 504, 504, 509, 509, 524, 524, 526, 526, 530, 530, 540, 540, 834, 834, 835, 835, 836, 836, 860, 860, 863, 863, 868, 868, 887, 887, 904, 904, 919, 919, 940, 940, 948, 948, 957, 957]}, "dispersion_cm-1": {"(ζ, 0, 0)": {"ζ = 0": [0, 0, 0, 64, 64, 66, 66, 81, 81, 83, 86, 86, 86, 88, 93, 96, 96, 99, 109, 110, 112, 112, 124, "…", 936, 936, 952, 953, 972, 984], "ζ = 1/4*": [28, 29, 55, 63, 65, 67, 73, 78, 79, 80, 83, 84, 86, 91, 94, "…", 937, 951, 959, 972, 983], "ζ = 1/2": [51, 51, 52, 55, 69, 72, 75, 78, 80, 82, 86, 89, 93, 98, 98, 98, "…", 939, 948, 968, 969, 981]}, "(ζ, ζ, 0)": {"ζ = 0": [0, 0, 0, 64, 64, 66, 66, 81, 81, 83, 86, 86, 86, 88, 93, 96, 96, 99, 109, 110, 112, 112, 124, "…", 936, 936, 952, 953, 972, 984], "ζ = 1/3*": [59, 60, 60, 61, 61, 64, 72, 76, 76, 76, 87, 94, 94, 95, 95, 98, 104, 104, 107, 108, 113, "…", 920, 933, 943, 943, 970, 970, 979], "ζ = 1/2": [51, 51, 52, 55, 69, 72, 75, 78, 80, 82, 86, 89, 93, 98, 98, 98, "…", 939, 948, 968, 969, 981]}, "(0, 0, ζ)": {"ζ = 0": [0, 0, 0, 64, 64, 66, 66, 81, 81, 83, 86, 86, 86, 86, 96, 96, 97, 102, 109, 110, 112, 112, 124, 130, "…", 925, 933, 936, 936, 953, 953, 972], "ζ = 1/4*": [33, 33, 63, 66, 66, 69, 69, 81, 81, 84, 84, 89, 92, 92, 98, 99, 99, 108, 110, 111, 111, 115, 123, "…", 920, 937, 937, 938, 950, 950, 965], "ζ = 1/2": [60, 60, 60, 60, 72, 72, 72, 72, 93, 93, 94, 94, 94, 94, 102, 102, 102, 102, 108, 108, 114, 114, 125, 125, 133, 133, 140, 140, 140, 140, 144, 144, 161, 161, 161, 161, 180, 180, 184, 184, 184, 184, 198, 198, "…", 882, 882, 901, 901, 901, 901, 909, 909, 942, 942, 942, 942, 950, 950]}}, "density_of_states": {"bin_width_cm-1": 50, "percent_of_modes": [1, 12, 12, 12, 13, 7, 2, 5, 4, 4, 10, 0, 0, 0, 0, 0, 5, 6, 5, 2]}, "mean_frequency_cm-1": 376, "mean_frequency_by_element_cm-1": {"Ba": 109, "La": 133, "Si": 585, "O": 442, "F": 216}, "debye_temperature_of_the_mean_frequency_K": 721, "widest_gap_cm-1": 272, "branch_groups": [{"branches": 72, "range_cm-1": [0, 335], "kinetic_energy_percent": {"O": 43, "La": 25, "Ba": 17}}, {"branches": 12, "range_cm-1": [345, 446], "kinetic_energy_percent": {"O": 96}}, {"branches": 18, "range_cm-1": [471, 561], "kinetic_energy_percent": {"O": 77, "Si": 22}}, {"branches": 24, "range_cm-1": [833, 984], "kinetic_energy_percent": {"O": 66, "Si": 33}}], "zero_point_energy_meV_per_atom": 69.9, "vibrational_free_energy_meV_per_atom": {"50 K": 70, "100 K": 67, "200 K": 56, "298 K": 37, "600 K": -55, "1000 K": -233}, "vibrational_entropy_J_per_K_mol_atoms": {"50 K": 1.9, "100 K": 6.4, "200 K": 15.0, "298 K": 21.8, "600 K": 36.4, "1000 K": 48.3}, "isochoric_heat_capacity_J_per_K_mol_atoms": {"50 K": 4.0, "100 K": 9.3, "200 K": 15.3, "298 K": 18.6, "600 K": 22.7, "1000 K": 24.0}, "isochoric_specific_heat_at_298_K_J_per_g_K": 0.396, "mean_on_site_force_constant_N_per_m": {"Ba": 119, "La": 184, "Si": 726, "O": 250, "F": 61}, "rms_displacement_along_one_axis_at_298_K_Å": {"Ba": 0.085, "La": 0.073, "Si": 0.069, "O": 0.096, "F": 0.131}, "rms_displacement_along_one_axis_at_0_K_Å": {"Ba": 0.037, "La": 0.033, "Si": 0.041, "O": 0.06, "F": 0.072}, "rms_displacement_by_axis_at_298_K_Å": {"Ba": {"c": 0.07, "perpendicular to c": 0.092}, "La": {"c": 0.075, "perpendicular to c": 0.072}, "Si": {"c": 0.07, "perpendicular to c": 0.068}, "O": {"c": 0.093, "perpendicular to c": 0.097}, "F": {"c": 0.183, "perpendicular to c": 0.095}}}, "structure": {"cell": {"a": 9.937, "c": 7.395}, "sites": [["Ba", "4f", "1/3", "2/3", 0.0029], ["La", "6h", 0.2566, 0.0071, 0.25], ["Si", "6h", 0.0193, 0.638, 0.25], ["O", "6h", 0.0906, 0.5211, 0.25], ["O", "6h", 0.457, 0.2882, 0.25], ["O", "12i", 0.0866, 0.7555, 0.0752], ["F", "2a", 0, 0, 0.25]], "relaxed_in": "r²SCAN", "starting_structure": "a calculated one from the Open Quantum Materials Database"}, "ground_state": {"method": "r²SCAN", "program": "dft", "energy_above_hull_meV_per_atom": 0, "magnetic_order": "none"}, "notes_on_the_results": {"notes": ["The zone's boundary is listed only where a wave doubles the cell. The softest mode there has 51% of its kinetic energy on La, 26% on Ba and 15% on O, and moves the atoms mostly perpendicular to c."]}, "run_times": {"this_property": ["r²SCAN single point, 108 runs: from 15 s (42 atoms, 48 k-points) to 2.0 min (84 atoms, 24 k-points) on 16 vCPUs, summing to 2.1 h.", "r²SCAN DFPT permittivity and Born charges with their ground state (42 atoms, 3×3×3 k-mesh, further k-points of its own for the field's response): 28 s on 16 vCPUs (AMD EPYC).", "phonopy, phonon spectrum and thermal properties from given force constants (42 atoms): 32 s on 4 vCPUs (Intel Xeon).", "phonopy, phonon density of states from given force constants (42 atoms): 9 s on 4 vCPUs (Intel Xeon).", "phonopy, phonon dispersion from given force constants (42 atoms): 2 s on 4 vCPUs (Intel Xeon).", "Together these used 34 vCPU-hours."]}}